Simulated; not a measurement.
{"formula": "ScPdPtAg", "space_group": "Pmmm", "property": "plasma frequency and Fermi velocity", "method": {"name": "r²SCAN", "program": "The DFT code and BoltzTraP2 26.3.1", "known_error": "In our tests on 28 metals, its plasma frequencies missed the measured ones by 13% in the median and were mostly too high, most of all in the magnets Fe and FeSn, at 1.7 and 2.6 times the measured."}, "notes": ["BoltzTraP2 interpolated the bands from 468 irreducible k-points. The sums over the Fermi surface are at 300 K, without spin–orbit coupling. The plasma frequency is Drude's, unscreened. All electrons are taken to have one mean free path λ, which isn't calculated. Correlations that make electrons heavier are left out."], "values": {"plasma_frequency_eV": 3.09, "rms_fermi_velocity_1e5_m_per_s": 6.3, "resistivity_times_mean_free_path_1e-16_ohm_m2": 36.8, "lowest_plasma_frequency_eV": 2.78, "highest_plasma_frequency_eV": 3.26, "resistivity_times_mean_free_path_along_best_axis_1e-16_ohm_m2": 31.6, "resistivity_times_mean_free_path_along_worst_axis_1e-16_ohm_m2": 49.1}, "structure": {"cell": {"a": 3.832, "b": 4.059, "c": 4.188}, "sites": [["Sc", "1a", 0, 0, 0], ["Pd", "1d", 0.5, 0, 0.5], ["Pt", "1f", 0.5, 0.5, 0], ["Ag", "1g", 0, 0.5, 0.5]], "relaxed_in": "r²SCAN", "starting_structure": "a calculated one from the Alexandria database"}, "ground_state": {"method": "r²SCAN", "program": "dft", "energy_above_hull_meV_per_atom": 33, "magnetic_order": "none"}, "notes_on_the_results": {"notes": ["The plasma frequency is 3.26 eV along a, 3.22 along c and 2.78 along b, with a root mean square of 3.09. On their own k-mesh, these sums have 0.15 states per eV and atom at the Fermi level.", "The resistivity times λ is 31.6 × 10⁻¹⁶ Ω m² along a, 34.0 along c and 49.1 along b, with a harmonic mean of 36.8."]}, "run_times": {"this_property": ["r²SCAN single point with band energies, 3 runs (4 atoms, 672 k-points): from 12 s (bands at 200 k-points) to 14 s (bands at 468 k-points) on 4 vCPUs (AMD EPYC), summing to 39 s.", "BoltzTraP2, band interpolation and Boltzmann transport, 2 runs (4 atoms): 11 s (4 bands, 200 irreducible k-points) and 11 s (3 bands, 468 irreducible k-points) on 4 vCPUs (AMD EPYC).", "Together these used 4.1 vCPU-minutes."]}}